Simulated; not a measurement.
{"material": "amorphous B₆₄Al₂₂Si₁₄ oxide", "family": "silicate glasses and oxynitrides", "design": {"base": "B", "second": "Si", "second_percent": 14, "third": "Al", "third_percent": 22, "fourth": null, "fourth_percent": 0, "nitrogen": 0}, "nominal_atomic_percent": {"Al": 8.56, "B": 24.9, "O": 61.09, "Si": 5.45}, "method": "One cell of this glass, which learned potentials quenched from the melt and DFT then relaxed. One cell's values scatter about the glass's. Springs kept the hot anions from pairing. So fast a quench leaves more disorder than a real glass has, and the composition may really crystallise or unmix. VASP then calculated the cells in r²SCAN+rVV10 at one k-point, without spin. A cell counts as relaxed if no force is over 0.15 eV/Å. A learned potential proposes how the ions follow a strain or a field, and directions in which it slides are pinned. That can leave one cell's modulus a fifth too high. The moduli are Voigt's averages, an upper bound. Neighbours are counted within 1.32 times the cation's usual distance to its three nearest anions, and their means are over the cations. The mean bond length averages each kind of bond's median. The formation energy is from the elements' crystals and molecules, whose runs had their own cutoff and k-meshes, with no correction. The electrons' responses are plain r²SCAN's. The spectrum is of independent electrons on a finer mesh, with the empty bands raised by HSE06's shift. Tauc's line is fitted where α is 30,000 to 200,000 per cm, and no gap is given where it ends well below the cells' lowest transitions. The index is at 633 nm, from ε∞ in a finite field, with that spectrum's dispersion.", "check_against_measurements": {"summary": "Against measurements on dense films and bulk glasses of oxides and oxynitrides, this method's mean error, and its root-mean-square error in a change, were: density 1% low and 5% (45 cases); Young's modulus 18% low and 21% (29 cases); index 1% high and 3% (34 cases); dielectric constant κ 3% low and 37% (76 cases); Tauc gap 13% low and 23% (31 cases, and 1 with no value). Over amorphous materials of all sorts, they were 1% high and 2% for 50 bond lengths, and 1% high and 13% for 53 coordination numbers. No formation energy or thermal conductivity was compared.", "properties": {"density": {"bar": "met", "least_change_taken_as_resolved": "12%"}, "Young's modulus": {"bar": "missed, with an error in a change of 21% (23% among films), against a bar of 11% and 64% for predicting no change", "least_change_taken_as_resolved": "26%"}, "refractive index": {"bar": "missed, with an error in a change of 4.1% among films, against a bar of 3.5% and 19% for predicting no change", "least_change_taken_as_resolved": "7%"}, "dielectric constant κ": {"bar": "missed, with an error in a change of 37% (45% among films), against a bar of 15% and 90% for predicting no change", "least_change_taken_as_resolved": "57%"}, "Tauc gap": {"bar": "missed, with an error in a change of 23%, against a bar of 9% and 39% for predicting no change", "least_change_taken_as_resolved": "26%"}, "mean bond length": {"bar": "missed, with an error in a change of 2.7% among films, against a bar of 2% and 22% for predicting no change", "least_change_taken_as_resolved": "4%"}, "mean coordination number": {"bar": "missed, with an error in a change of 13% (15% among films), against a bar of 10% and 69% for predicting no change", "least_change_taken_as_resolved": "17%"}}}, "atoms_in_the_cell": {"Al": 9, "B": 25, "O": 61, "Si": 5}, "density_g_per_cm3": 2.243, "youngs_modulus_gpa": 62.789, "mean_coordination": 3.538, "mean_bond_length_angstrom": 1.535, "formation_energy_ev_per_atom": -2.726, "static_dielectric_constant": 4.728, "refractive_index": 1.526, "tauc_gap_ev": 7.247, "bulk_modulus_gpa": 42.323, "shear_modulus_gpa": 25.061, "electronic_dielectric_constant": 2.302, "hse06_gap_between_levels_at_gamma_ev": 6.362, "failures": [], "structure_from_the_learned_potential": {"cubic_cell_side_angstrom": 10.662, "positions_angstrom": {"Al": [[3.869, 6.642, 4.181], [5.202, 4.886, 9.572], [5.719, 1.22, 9.109], [3.074, 2.993, 8.038], [6.113, 0.781, 5.21], [1.701, 4.449, 6.005], [8.36, 0.542, 2.721], [10.049, 4.207, 4.415], [7.775, 8.69, 4.344]], "B": [[1.68, 5.395, 8.789], [0.144, 7.802, 0.776], [4.971, 7.607, 8.542], [0.137, 7.462, 8.872], [5.569, 2.81, 7.014], [3.069, 4.349, 10.61], [0.308, 2.319, 8.701], [4.519, 5.52, 1.747], [5.251, 9.276, 10.233], [7.658, 4.503, 0.329], [3.416, 0.085, 5.07], [4.497, 0.613, 0.795], [8.181, 5.519, 6.206], [3.405, 2.476, 4.803], [9.527, 5.69, 1.488], [1.082, 10.167, 5.305], [0.197, 2.128, 2.65], [5.472, 9.701, 7.605], [5.137, 9.02, 4.298], [1.152, 6.826, 4.401], [8.623, 6.199, 3.753], [7.529, 2.766, 4.133], [9.883, 4.052, 7.295], [6.556, 4.128, 2.352], [7.502, 9.998, 0.394]], "O": [[9.053, 9.627, 3.433], [6.314, 9.764, 4.296], [6.85, 4.708, 9.949], [0.923, 10.018, 3.958], [3.824, 1.083, 1.908], [0.261, 8.867, 1.64], [4.212, 5.349, 0.378], [4.294, 5.691, 5.639], [10.196, 1.326, 9.193], [5.886, 10.518, 6.664], [7.369, 3.636, 1.371], [3.836, 3.754, 9.478], [6.917, 6.032, 6.242], [0.032, 7.534, 3.961], [2.928, 3.098, 5.946], [1.324, 1.599, 2.053], [4.189, 1.255, 4.926], [9.951, 8.048, 7.996], [3.611, 5.909, 2.626], [8.453, 8.581, 5.91], [9.672, 1.54, 2.403], [4.698, 2.043, 7.813], [6.644, 9.139, 10.447], [2.338, 7.395, 4.56], [5.097, 1.532, 0.003], [0.826, 6.38, 8.379], [8.738, 4.823, 7.226], [5.203, 10.2, 8.866], [0.987, 5.474, 4.721], [5.259, 8.344, 7.427], [4.712, 8.005, 9.771], [3.135, 2.935, 3.586], [5.008, 6.219, 8.262], [2.218, 0.203, 5.681], [0.389, 3.21, 3.439], [6.536, 3.581, 3.59], [2.258, 4.704, 7.686], [7.868, 7.214, 3.438], [3.944, 9.597, 4.657], [1.627, 2.166, 8.477], [10.268, 3.525, 8.468], [5.211, 7.732, 4.04], [2.796, 3.491, 1.014], [5.817, 5.254, 2.106], [0.332, 7.991, 10.115], [7.256, 10.54, 1.6], [7.32, 1.354, 3.98], [8.798, 10.417, 7.697], [10.519, 6.581, 1.332], [8.64, 3.197, 4.66], [5.549, 4.129, 7.442], [8.84, 5.224, 0.429], [1.959, 5.102, 10.066], [0.205, 9.753, 6.237], [7.415, 1.531, 8.958], [0.015, 3.839, 6.174], [8.937, 5.715, 5.048], [9.233, 5.317, 2.848], [4.474, 9.933, 0.541], [8.671, 10.323, 10.383], [6.27, 2.383, 5.998]], "Si": [[10.586, 8.993, 3.216], [5.445, 5.592, 6.72], [9.5, 9.19, 6.946], [8.744, 0.613, 9.076], [2.773, 2.297, 2.077]]}}, "structure_relaxed_by_dft": {"cubic_cell_side_angstrom": 10.645, "positions_angstrom": {"Al": [[3.856, 6.623, 4.161], [5.202, 4.863, 9.535], [5.722, 1.237, 9.102], [3.075, 2.989, 8.009], [6.096, 0.775, 5.189], [1.696, 4.44, 5.988], [8.345, 0.55, 2.717], [10.029, 4.209, 4.416], [7.749, 8.684, 4.317]], "B": [[1.666, 5.387, 8.765], [0.148, 7.795, 0.773], [4.945, 7.594, 8.525], [0.11, 7.441, 8.848], [5.572, 2.805, 6.999], [3.068, 4.355, 10.586], [0.315, 2.306, 8.695], [4.517, 5.517, 1.727], [5.242, 9.231, 10.245], [7.654, 4.48, 0.327], [3.407, 0.086, 5.068], [4.509, 0.614, 0.818], [8.177, 5.53, 6.205], [3.415, 2.477, 4.798], [9.523, 5.679, 1.487], [1.073, 10.157, 5.313], [0.202, 2.127, 2.644], [5.481, 9.691, 7.598], [5.113, 9.004, 4.274], [1.143, 6.822, 4.389], [8.624, 6.198, 3.747], [7.511, 2.771, 4.153], [9.87, 4.052, 7.302], [6.55, 4.121, 2.352], [7.482, 9.94, 0.403]], "O": [[9.033, 9.629, 3.432], [6.29, 9.755, 4.275], [6.839, 4.65, 9.926], [0.917, 10.017, 3.961], [3.848, 1.097, 1.933], [0.248, 8.867, 1.634], [4.215, 5.353, 0.354], [4.286, 5.679, 5.618], [10.186, 1.305, 9.181], [5.876, 10.509, 6.648], [7.378, 3.62, 1.387], [3.83, 3.746, 9.449], [6.908, 6.036, 6.229], [0.02, 7.536, 3.958], [2.938, 3.096, 5.945], [1.339, 1.603, 2.053], [4.191, 1.252, 4.913], [9.89, 8.02, 7.979], [3.601, 5.882, 2.613], [8.422, 8.568, 5.883], [9.659, 1.539, 2.384], [4.7, 2.038, 7.803], [6.625, 9.037, 10.487], [2.334, 7.387, 4.54], [5.11, 1.529, 0.017], [0.797, 6.358, 8.349], [8.726, 4.831, 7.228], [5.26, 10.181, 8.875], [0.981, 5.468, 4.713], [5.242, 8.335, 7.413], [4.663, 7.989, 9.753], [3.135, 2.946, 3.588], [5.005, 6.209, 8.243], [2.212, 0.214, 5.686], [0.386, 3.205, 3.447], [6.521, 3.586, 3.599], [2.255, 4.7, 7.664], [7.864, 7.207, 3.421], [3.921, 9.576, 4.653], [1.633, 2.163, 8.457], [10.25, 3.516, 8.474], [5.196, 7.715, 4.012], [2.809, 3.494, 1.012], [5.817, 5.245, 2.083], [0.304, 7.971, 10.09], [7.248, 10.511, 1.601], [7.316, 1.355, 3.977], [8.77, 10.411, 7.663], [10.512, 6.576, 1.344], [8.619, 3.207, 4.687], [5.548, 4.127, 7.424], [8.821, 5.231, 0.43], [1.95, 5.099, 10.044], [0.205, 9.718, 6.241], [7.411, 1.552, 8.932], [0.016, 3.836, 6.175], [8.937, 5.719, 5.046], [9.232, 5.304, 2.849], [4.474, 9.914, 0.562], [8.622, 10.285, 10.337], [6.264, 2.381, 5.975]], "Si": [[10.563, 8.997, 3.21], [5.438, 5.59, 6.701], [9.468, 9.169, 6.929], [8.728, 0.614, 9.049], [2.787, 2.307, 2.079]]}}, "run_times": ["melt and quench on the learned potential PET-MAD-S 1.6 (with VASP's single points, to correct its pressure), 6 runs (98 to 103 atoms): 4,756 to 6,891 s each on 4 vCPUs (AMD EPYC, Intel Xeon).", "r²SCAN+rVV10 relaxation in VASP, 6 runs (98 to 103 atoms): 210 to 580 s each on 16 vCPUs (AMD EPYC, Intel Xeon).", "r²SCAN response to a field in VASP, 4 runs (98 to 103 atoms): 893 to 1,257 s each on 16 vCPUs (AMD EPYC).", "r²SCAN response to a field in VASP (again, by damped steps, as the Born charges had missed their sum rule), 4 runs (98 to 103 atoms): 1,496 to 2,703 s each on 16 vCPUs (AMD EPYC).", "r²SCAN+rVV10 force constants in VASP, 4 runs (98 to 103 atoms): 477 to 602 s each on 16 vCPUs (AMD EPYC, Intel Xeon).", "r²SCAN+rVV10 elastic constants in VASP, 6 runs (98 to 103 atoms): 676 to 1,210 s each on 16 vCPUs (AMD EPYC, Intel Xeon).", "HSE06 levels in VASP, 4 runs (98 to 103 atoms): 87 to 182 s each on 16 vCPUs (AMD EPYC).", "r²SCAN optical spectrum in VASP, 4 runs (98 to 103 atoms): 305 to 606 s each on 16 vCPUs (AMD EPYC, Intel Xeon)."]}